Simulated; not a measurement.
{"formula": "GdPdHg", "space_group": "P-62m", "property": "magnetic moments under pressure", "method": {"name": "r²SCAN, from cells of slightly less and more volume with the shape and atoms relaxed, at 0 K", "program": "dft", "known_error": "In our tests of r²SCAN on three strongly magnetic metals, the net moment's fall with pressure was within 12% of the measured one in two of them, but three times too small in YFe₂, and in 29 crystals whose d ln m/d ln V was 1 or more, another meta-GGA found no magnetic order in half, and typically differed by a factor of two in the rest."}, "notes": ["The values leave out spin–orbit coupling.", "The remaining notes are on the crystal's structure and ground state.", "r²SCAN can choose the wrong magnetic order in a metal."], "values": {"log_moment_slope_with_log_volume": 0.08, "hydrostatic_bulk_modulus_GPa": 91.5}, "structure": {"cell": {"a": 7.707, "c": 3.82}, "sites": [["Gd", "3f", 0.3971, 0, 0], ["Pd", "1a", 0, 0, 0], ["Pd", "2d", "1/3", "2/3", 0.5], ["Hg", "3g", 0.732, 0, 0.5]], "relaxed_in": "r²SCAN", "starting_structure": "a calculated one from the Open Quantum Materials Database"}, "ground_state": {"method": "r²SCAN", "program": "dft", "energy_above_hull_meV_per_atom": 0, "magnetic_order": "ferromagnetic"}, "notes_on_the_results": {"notes": ["With 2% less and more volume (steps of 0.02 in ln V), and the shape and atoms relaxed, in the same magnetic order, the pressure changes by +1.91 and −1.74 GPa, which is a bulk modulus of 91.5 GPa. Each 1% of volume changes a by 0.20% and c by 0.60%.", "The integral of the spin density's size, which is 2.51 μB per atom, changes by −0.14% when squeezed and by +0.17% when stretched, so d ln m/d ln V is 0.08. The net moment changes by −0.009 and +0.011 μB per formula unit."]}, "run_times": {"this_property": ["r²SCAN relaxation in a fixed cell, 7 runs (9 atoms, 637 k-points, spin-polarised): from 27 s (1 step) to 43 s (2 steps) on 16 vCPUs, summing to 4.4 min."]}}